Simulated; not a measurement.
{"subject": "Diffusion of one Ag adatom on Si(111), with one H on each top Si atom", "series": ["Adatoms on Si(111), with one H on each top Si atom, in which the adatom changes"], "substrate": "The cell has H₁₈Si₅₄ and one adatom, in 11.53 × 11.53 Å at 120°, and is 25.5 Å high. The slab was cut from the bulk crystal, with 3 bilayers and an H-capped back. The lowest bilayer and its H are held. Its lattice constants are r²SCAN+rVV10's. The clean slab was relaxed in each semilocal method, also from one random shake, which found nothing lower by over 0.02 eV.", "method": {"r²SCAN+rVV10": "Plane-wave PAW in the DFT code, with a cutoff of 510 eV (the middle of a smooth one), 2 × 2 k-points centred on Γ, Gaussian smearing of 0.01 eV extrapolated to zero, and a dipole correction. Spin is collinear, with a free moment. Each site and saddle is converged to 0.03 eV/Å on DFT's own forces, and each saddle's DFT curvature along its path is negative or nearly zero, unless a doubt says otherwise. Forces had an SCF tolerance of 1e-6 eV an atom, which is looser than the default. Each energy had the default, and the program's search for lower electronic states.", "rev-vdW-DF2": "Converged in the same way in the same cell, with a cutoff of 510 eV. Its points began at r²SCAN+rVV10's, and it had no search of its own for other sites or paths.", "PBEsol": "Converged in the same way in the same cell, with a cutoff of 510 eV. r²SCAN+rVV10's points didn't give its barriers, so it had a search of its own, from those paths.", "HSE06+D3(BJ)": "Single points on r²SCAN+rVV10's structures, at 510 eV, with the search for lower electronic states. D3 has its published weights, under which its coefficients can jump along a path, so the barriers are HSE06's without it. Only each route's highest saddle was repeated.", "search": "The learned potential PET-MAD-S v1.6.0 and then PET-OMat-S v1.0.0, corrected to this case's 26 r²SCAN+rVV10 points, proposed the structures. From 8 unlike places it found 2 sites and traced 2 paths between sites. Exchange with the surface's atoms isn't covered. Every energy here is DFT's, but which sites a saddle joins, and the stability of each point in other directions, rest on that corrected potential. Routes that stop at a minimum beneath the surface weren't sought.", "left_out": "The energies have no zero-point or thermal part, and no spin–orbit coupling. The cell is neutral, and the surface has no defects but those named."}, "known_errors": ["Against 87 measured barriers on flat faces, mostly of metals, r²SCAN+rVV10's median error is 26% (0.08 eV), more often too high than too low, which misses our mark of 20%. Between cases that share an adatom or a substrate and differ by over 0.1 eV, it has the right order in 169 of 186 pairs, with a mean error of 47% of the mean difference. The measurements have errors too, and those of different laboratories sometimes differ severalfold. Only 9 of them aren't on metals (Ge(001), Si(001), TiO2(110), graphene), and there the median error is 31% (0.09 eV), or 26% in PBEsol.", "Against 26 measured adsorption energies of metal atoms, nearly all on metals, r²SCAN+rVV10's median error is 26% (0.53 eV; always guessing the measured median gives 15%), and it binds too strongly in 21. That misses our mark of 10%.", "A harder search from other starts, begun on another potential, was made for 19 random cases of this sort (4 slower ones, on the less symmetric faces above all, had not ended, and may do worse). It changed 1 of 18 barriers by over 0.03 eV (+0.12 eV), and 3 more had a value in only one of the searches. Rearranged structures are only met by chance, and it met one over 0.1 eV below the usual search's lowest in 4 of those cases. In one its lowest site was 0.1 eV (3%) lower.", "Thicker or wider slabs of this sort weren't tried with an adatom."], "meanings": "An adsorption energy is from the clean slab and the free atom, and is negative where the atom binds. A barrier for hopping is the highest saddle on the lowest route that was found from the adatom's lowest site to a copy of it, less that site's energy. A structure counts as rearranged, and not as a site, if an atom of the slab has left its place, or if the adatom lies over 2 Å below where it would touch the slab from above (by covalent radii). Hydrogen isn't counted in that height, and at a site the hydrogens may have turned, and one may have left its atom, by up to 4.2 Å.", "doubts": ["Some of these results are doubtful; see the notes after them."], "energies_eV": {"barrier for hopping, in the easiest direction": {"r²SCAN+rVV10": 0.087, "rev-vdW-DF2": 0.078, "PBEsol": 0.205, "HSE06": 0.011}, "adsorption energy": {"r²SCAN+rVV10": -0.625, "rev-vdW-DF2": -0.465, "PBEsol": -0.93, "HSE06+D3(BJ)": -0.52}, "adsorption energy in a structure with a surface bond to H opened": {"r²SCAN+rVV10": -0.273, "rev-vdW-DF2": -0.184, "PBEsol": -0.367}}, "agreement_between_methods": ["The barrier for hopping spans 0.194 eV among these 4 methods, or 204% of their mean size.", "The adsorption energy spans 0.465 eV among these 4 methods, or 73% of their mean size.", "The adsorption energy in a structure with a surface bond to H opened spans 0.183 eV among these 3 methods, or 67% of their mean size.", "They agree on the sign of each energy that more than one of them gives."], "rates_per_second": {"about": "At 25, 100, 250 and 400 °C, for crossing one copy of that saddle from the site that its barrier counts from, by transition-state theory with no tunnelling or recrossing. Every method takes r²SCAN+rVV10's prefactors, which treat the adatom alone, on a held slab, as a quantum harmonic oscillator. The prefactors haven't been checked against measurements, and an error of 0.1 eV in a barrier changes a rate 49-fold at 25 °C and 5.6-fold at 400 °C.", "hopping, in the easiest direction": {"prefactor": "2.1e12, 2.1e12, 2.1e12, 2.1e12 (from vibrations of 1.7, 1.7 and 1.8 THz at the site, and 1.6 and 1.6 THz across the saddle)", "note": "The barrier is under 3 kT from 25 °C in HSE06, and from 100 °C in r²SCAN+rVV10 and rev-vdW-DF2. The motion is then no longer by separate hops, and the rate is only a scale.", "r²SCAN+rVV10": "7.1e10, 1.4e11, 3.0e11, 4.7e11", "rev-vdW-DF2": "1.0e11, 1.9e11, 3.7e11, 5.4e11", "PBEsol": "7.2e8, 3.6e9, 2.2e10, 6.1e10", "HSE06": "1.4e12, 1.5e12, 1.6e12, 1.7e12", "fastest_over_slowest": "1.9e3, 4.2e2, 74, 28"}}, "routes_in_r²SCAN+rVV10": {"barrier for hopping, in the easiest direction": "Routes of this height span the whole plane. On the corrected potential one of them has 2 moves, of 2.3 and 2.3 Å, and advances by (-3.8, 0.0) Å."}, "sites_and_saddles_in_r²SCAN+rVV10": {"lowest site": {"nearest_neighbours_A": "3 H at 2.42, 3 Si at 2.73, 3 Si at 3.16", "height_over_the_clean_slab's_outermost_atom_A": 0.02, "most_displaced_atom_of_the_slab": "H, by 0.20 Å", "adatom's_Bader_charge_e": 0.15, "adatom's_Hirshfeld_moment_muB": 0.19, "cell's_moment_muB": 0.5, "highest_filled_and_lowest_empty_level_at_the_sampled_k_points_from_the_vacuum_eV": {"HSE06+D3(BJ)": [-3.76, -3.51]}, "atoms_around_the_adatom_A": "Ag 0.00 0.00 0.00; H -2.09 1.21 -0.02; H 2.10 1.21 -0.02; H 0.00 -2.42 -0.02; Si -1.95 1.13 -1.53; Si 0.00 -2.26 -1.53; Si 1.96 1.13 -1.53; Si 0.00 2.22 -2.25; Si -1.93 -1.11 -2.25; Si 1.93 -1.11 -2.25"}, "saddle of the hop": {"energy_over_the_lowest_site_eV": 0.087, "nearest_neighbours_A": "2 H at 2.16, 2 Si at 2.85, 1 Si at 2.96", "height_over_the_clean_slab's_outermost_atom_A": 0.54, "most_displaced_atom_of_the_slab": "H, by 0.18 Å", "adatom's_Bader_charge_e": 0.07, "adatom's_Hirshfeld_moment_muB": 0.54, "cell's_moment_muB": 1.0, "highest_filled_and_lowest_empty_level_at_the_sampled_k_points_from_the_vacuum_eV": {"r²SCAN+rVV10": [-3.98, -3.72], "HSE06+D3(BJ)": [-3.9, -3.48]}, "adatom's_rough_share_of_the_motion_along_the_path": 0.96, "atoms_around_the_adatom_A": "Ag 0.00 0.00 0.00; H 1.03 1.82 -0.54; H -1.07 -1.80 -0.54; Si 0.99 1.70 -2.06; Si -0.98 -1.71 -2.06; Si 0.96 -0.56 -2.74; H -2.88 1.66 -0.53; H 2.91 -1.68 -0.52; Si -2.86 1.65 -2.03; Si 2.89 -1.67 -2.02; Si -0.96 2.78 -2.80; Si -2.88 -0.56 -2.80"}, "other site 1": {"energy_over_the_lowest_site_eV": 0.05, "nearest_neighbours_A": "1 H at 2.37, 1 H at 2.38, 1 H at 2.43, 1 Si at 2.74, 1 Si at 3.03, 1 Si at 3.04, 1 Si at 3.07", "height_over_the_clean_slab's_outermost_atom_A": 0.55, "most_displaced_atom_of_the_slab": "H, by 0.12 Å", "adatom's_Bader_charge_e": 0.05, "adatom's_Hirshfeld_moment_muB": 0.57, "cell's_moment_muB": 1.0, "highest_filled_and_lowest_empty_level_at_the_sampled_k_points_from_the_vacuum_eV": {"r²SCAN+rVV10": [-4.08, -3.74]}, "atoms_around_the_adatom_A": "Ag 0.00 0.00 0.00; H -0.03 2.31 -0.54; H 1.99 -1.19 -0.54; H -2.05 -1.19 -0.54; Si -0.03 -0.02 -2.74; Si -0.03 2.23 -2.05; Si 1.92 -1.15 -2.05; Si -1.98 -1.15 -2.05"}, "structure with a surface bond to H opened": {"found": "Apart from the search, by a relaxation that began with the atom inside such a bond. Here one Si–H bond has gone from 1.50 to 3.67 Å, with that H 1.66 Å from the adatom. Any other method relaxed this structure.", "nearest_neighbours_A": "1 H at 1.66, 1 Si at 2.41", "height_over_the_clean_slab's_outermost_atom_A": 0.85, "most_displaced_atom_of_the_slab": "H, by 2.27 Å, with its neighbours 1 Ag at 1.66 Å", "adatom's_Hirshfeld_moment_muB": 0.26, "atoms_around_the_adatom_A": "Ag 0.00 0.00 0.00; H 1.11 0.68 1.03; Si 0.03 0.01 -2.41; Si -1.90 1.12 -3.11; Si 0.03 -2.22 -3.11; Si 1.95 1.12 -3.11; H -3.80 0.01 -0.85; H -1.88 -3.31 -0.85; H -1.90 3.32 -0.85; H 1.94 -3.32 -0.85; H 1.95 3.33 -0.84; H 3.86 0.01 -0.84"}}, "in_the_other_searches": {"PBEsol": {"lowest site": {"nearest_neighbours_A": "1 H at 2.33, 2 H at 2.34, 3 Si at 2.65, 3 Si at 3.07", "size_of_the_adatom's_moment_muB": 0.1}, "saddle of the easiest hop": {"nearest_neighbours_A": "2 H at 1.97, 1 H at 2.61, 1 Si at 2.67, 2 Si at 2.74", "size_of_the_adatom's_moment_muB": 0.0}}}, "clean_surface": {"band_edges_on_a_Γ_centred_3x3_mesh_from_the_vacuum_eV": {"r²SCAN+rVV10": [-4.92, -3.63], "HSE06+D3(BJ)": [-5.15, -3.44]}, "the_same_at_the_k_points_of_the_adatom's_runs,_which_can_miss_the_edges": {"r²SCAN+rVV10": [-4.92, -3.63], "HSE06+D3(BJ)": [-5.15, -3.44]}}, "free_atom": {"moment_muB": {"r²SCAN+rVV10": 1.0, "rev-vdW-DF2": 1.0, "PBEsol": 1.0, "HSE06+D3(BJ)": 1.0}}, "notes_on_the_results": {"doubts": ["The search's lowest site opens no bond of the surface's caps. A separate start, with the atom inside one of the surface's bonds to H, ended with one Si–H bond open, 0.35 eV higher in r²SCAN+rVV10. That is only a local minimum, and other such structures, which can be far lower, weren't sought.", "In r²SCAN+rVV10 the lowest site has partly filled or nearly touching levels, so the energy and moment there may depend on the cell and the k-mesh, and no polaron was sought.", "For the lowest site, the program warned in HSE06+D3(BJ) of changed filling."]}, "run_times": ["r²SCAN+rVV10 relaxation of a clean slab (72 atoms): 49 s on 16 vCPUs (AMD EPYC).", "search for sites and paths on the learned potential PET-MAD-S v1.6.0 (73 atoms): 73 s on 8 vCPUs (AMD EPYC).", "r²SCAN+rVV10 single points that steer the search in the DFT code, 9 runs (73 atoms): 41 to 251 s each on 16 vCPUs (AMD EPYC, AMD EPYC 9755, Intel Xeon, Intel Xeon 6975P-C).", "search for sites and paths on the learned potential PET-OMat-S v1.0.0, corrected to the DFT points so far, 7 runs (73 atoms): 67 to 224 s each on 8 vCPUs (AMD EPYC, Intel Xeon).", "r²SCAN+rVV10 points that settle a minimum, and its search for lower states, in the DFT code, 2 runs (73 atoms): 237 to 252 s each on 16 vCPUs (AMD EPYC 9755, Intel Xeon 6975P-C).", "r²SCAN+rVV10 points that settle a saddle, and its search for lower states, in the DFT code (73 atoms): 547 s on 16 vCPUs (AMD EPYC 9755).", "r²SCAN+rVV10 single point of a clean slab, with the search for lower states, in the DFT code (72 atoms): 60 s on 16 vCPUs (AMD EPYC).", "r²SCAN+rVV10 states of a free atom in the DFT code (1 atoms): 31 s on 8 vCPUs (AMD EPYC).", "r²SCAN+rVV10 single point of a clean slab, for its band edges, in the DFT code (72 atoms): 6 s on one H200.", "r²SCAN+rVV10 points that settle a minimum, and its search for lower states, in the DFT code (73 atoms): 43 s on one H100.", "rev-vdW-DF2 relaxation of a clean slab, 2 runs (72 atoms): 23 to 64 s each on 16 vCPUs (AMD EPYC).", "rev-vdW-DF2 points that settle a minimum, and its search for lower states, in the DFT code (73 atoms): 71 s on one H100.", "PBEsol relaxation of a clean slab, 2 runs (72 atoms): 12 to 44 s each on 16 vCPUs (AMD EPYC).", "PBEsol points that settle a minimum, and its search for lower states, in the DFT code (73 atoms): 37 s on one H100.", "r²SCAN+rVV10 single points for the adatom's vibrations in the DFT code, 2 runs (73 atoms): 177 to 216 s each on 16 vCPUs (Intel Xeon).", "rev-vdW-DF2 single point of a clean slab, with the search for lower states, in the DFT code (72 atoms): 39 s on 16 vCPUs (AMD EPYC).", "rev-vdW-DF2 states of a free atom in the DFT code (1 atoms): 23 s on 8 vCPUs (AMD EPYC).", "rev-vdW-DF2 points that settle a minimum, and its search for lower states, in the DFT code, 2 runs (73 atoms): 118 to 137 s each on 16 vCPUs (AMD EPYC 9755, Intel Xeon).", "rev-vdW-DF2 points that settle a saddle, and its search for lower states, in the DFT code (73 atoms): 170 s on 16 vCPUs (AMD EPYC).", "PBEsol single point of a clean slab, with the search for lower states, in the DFT code (72 atoms): 54 s on 16 vCPUs (AMD EPYC).", "PBEsol states of a free atom in the DFT code (1 atoms): 12 s on 8 vCPUs (AMD EPYC).", "PBEsol points that settle a minimum, and its search for lower states, in the DFT code, 2 runs (73 atoms): 81 to 205 s each on 16 vCPUs (AMD EPYC, Intel Xeon Platinum 8259CL).", "PBEsol points that settle a saddle, and its search for lower states, in the DFT code (73 atoms): 449 s on 16 vCPUs (Intel Xeon).", "PBEsol single points that steer the search in the DFT code, 3 runs (73 atoms): 49 to 70 s each on 16 vCPUs (Intel Xeon, Intel Xeon 6975P-C, Intel Xeon Platinum 8488C).", "HSE06+D3(BJ) single point of a clean slab, with the search for lower states, in the DFT code (72 atoms): 23 s on one H100.", "HSE06+D3(BJ) states of a free atom in the DFT code (1 atoms): 24 s on 8 vCPUs (AMD EPYC).", "HSE06+D3(BJ) single point of a clean slab, for its band edges, in the DFT code (72 atoms): 10 s on one H100.", "HSE06+D3(BJ) single points, with the search for lower states, in the DFT code (73 atoms): 2,139 s on 32 vCPUs (AMD EPYC 9755)."]}